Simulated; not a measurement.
{"material": "amorphous SiO₂/largely crystalline HfO₂ with an oxide layer of 50% Ba and 50% P", "family": "dipole layers between amorphous silica and largely crystalline hafnia", "design": {"dopant": "P", "codopant": "Ba", "share": 50}, "added_cations_1e14_per_cm2": {"Ba": 3.63, "P": 3.63}, "method": "Learned potentials made this structure. NEP89 quenched the two films, and PET-MAD relaxed them, and then, with every mass set to 25 u, melted the middle of the stack at 5000 K, held it at 3200 K for 4.5 ps, cooled it to 1400 K in 9 ps and then to 100 K, and relaxed it. r²SCAN at 500 eV (PAW, Γ point, dipole correction) then relaxed it for up to 12 steps, towards 0.12 eV/Å. Atoms tagged 0 stayed where the potentials put them, and those tagged 2 moved as one body. The undoped stacks' and crystalline oxides' values were calculated beforehand in the DFT code, with the same PAW files. A threshold shift is the vacuum step of a blank, which is the same stack with a layer of HfO₂, less this stack's. In trials with P alone, no chain of bonds joined the silica to the hafnia in 3 of 16 cells. The shift of such a cell is that of two separate faces with the oxide between them, and not of a bonded gate stack.", "check_against_measurements": "This method missed its check: for six elements, differences between mean shifts were 0.32 V off, where 0.25 was allowed and predicting no change gives 0.44. That supports a large change's direction, and not its size. The other quantities are unchecked. No measured shift was compared for Ba. No measured shift was compared for P.", "limits": "There is no silicon channel, gate metal or fixed charge, and the layer was put at the interface by hand. The potentials have no explicit long-range electrostatics. PET-MAD's energies favour large dipoles more than r²SCAN's do, so it probably exaggerates differences between layers. The slab's free faces can set its gap. The melt's height is fixed by an assumed volume for each oxide, which the added thickness mostly repeats.", "note": "This is one small glass. Its step scatters from glass to glass by 0.6 to 1.2 V, depending on the layer, so only the mean of many is a prediction. A state's shares are as the DFT code divides it among the atoms, and another division would give other shares.", "zero_of_the_shifts": "The blank only adds HfO₂ to HfO₂, which should shift nothing, yet its vacuum step lies 0.26 ± 0.05 V from that of the stack with no layer, for an unknown cause. So the zero of these shifts is unsure by about that much, and those from the blank were mostly more negative than the measured ones.", "threshold_shift_of_all_cells_V": {"mean": -0.84, "standard_error": 0.082, "cells": 128, "mean_from_the_stack_with_no_layer": -0.575}, "r2SCAN": {"vacuum_step_hafnia_less_silica_eV": 0.188, "slab_gap_eV": 4.055, "highest_filled_state_shares": {"O": 0.95, "Si": 0.01, "Hf": 0.03, "P": 0.0, "Ba": 0.0}, "lowest_empty_state_shares": {"O": 0.71, "Si": 0.24, "Hf": 0.0, "P": 0.0, "Ba": 0.05}, "threshold_shift_V": -1.732, "largest_force_left_eV_per_angstrom": 0.112, "dopants": {"Ba": {"effective_coordination_number": 4.97, "oxygen_bond_angstrom": 2.664, "share_of_its_oxygens_on_Si": 0.59, "share_of_its_oxygens_on_Hf": 0.32}, "P": {"effective_coordination_number": 3.87, "oxygen_bond_angstrom": 1.538, "share_of_its_oxygens_on_Si": 0.25, "share_of_its_oxygens_on_Hf": 0.56}}, "Si_O_Si_bridges": 42, "oxygens_on_one_Si": 12, "O_O_bonds": 0}, "structure_from_the_learned_potentials": {"cell_angstrom": [10.5, 10.5, 30.0], "elements": "O Si Si Si O O O Si O O O O O O O Si O O Si Si O O Si O O Si O O Si O Si O Si O Si O O O Si O O O O O Si Si O O O Si O O O O Si O O Si O O O O O Si O Si O Si Si Si O O O O O Hf O Hf O O Hf Hf Hf Hf Hf O O O Hf O O O O Hf O Hf O O O O O O O O O O O O O Hf O Hf Hf O Hf Hf O O O O Hf Hf O O O Hf O O Hf O Hf Hf Hf O O O Hf O O O O Hf O O O O O P O O Ba Ba O O Ba O O O O O P Ba O P P O", "tags": "1110101001101010110001001000111010000111111011110110101010000101001110101111211111112121212222212212122212221221222111112111222111222211221221211111111111111111111111", "positions_angstrom": [[10.008, 0.81, 11.955], [6.579, 8.331, 10.352], [3.384, 8.046, 13.049], [6.634, 8.382, 7.447], [3.945, 4.978, 15.329], [3.826, 2.789, 8.762], [6.312, 9.577, 11.358], [9.465, 2.589, 8.214], [0.504, 2.255, 7.751], [8.554, 6.306, 13.024], [7.972, 7.67, 10.828], [0.215, 10.23, 7.708], [4.428, 9.355, 13.02], [9.564, 5.928, 6.027], [5.58, 7.133, 10.098], [0.152, 10.073, 6.073], [1.732, 6.028, 9.789], [5.85, 2.407, 11.679], [8.408, 1.641, 5.778], [4.251, 2.934, 7.222], [5.741, 6.997, 7.448], [6.73, 6.563, 19.791], [5.97, 5.375, 7.369], [7.142, 5.053, 6.306], [6.424, 2.38, 15.865], [5.689, 0.572, 6.04], [8.088, 7.968, 6.903], [10.138, 7.206, 8.338], [0.133, 1.853, 10.988], [4.37, 6.879, 13.637], [5.785, 5.489, 10.172], [8.391, 1.663, 7.412], [2.114, 3.645, 12.612], [6.766, 9.087, 8.889], [2.854, 0.858, 6.085], [1.548, 0.157, 5.413], [4.211, 0.313, 5.37], [1.244, 0.99, 9.944], [0.271, 6.801, 9.85], [6.505, 5.935, 14.774], [4.232, 5.167, 10.506], [5.099, 0.088, 15.865], [2.295, 5.196, 12.252], [4.683, 4.481, 6.923], [8.363, 6.17, 11.434], [5.796, 1.203, 14.953], [6.88, 8.234, 13.537], [9.511, 2.32, 9.824], [3.076, 2.492, 6.16], [4.995, 5.583, 14.29], [0.381, 8.136, 10.661], [6.43, 4.784, 8.805], [9.667, 5.76, 10.574], [9.149, 4.119, 7.818], [7.678, 6.987, 14.25], [2.651, 0.53, 7.696], [2.071, 8.358, 13.838], [9.586, 7.378, 6.804], [9.504, 0.503, 5.379], [8.792, 3.213, 5.379], [6.974, 1.133, 5.189], [3.461, 2.837, 12.058], [6.045, 9.573, 6.534], [2.867, 3.803, 15.63], [5.433, 1.809, 7.076], [8.686, 4.574, 6.324], [7.015, 5.272, 11.214], [6.043, 9.5, 13.032], [2.876, 6.022, 10.958], [1.196, 0.878, 8.329], [2.13, 3.39, 14.203], [10.424, 8.464, 5.907], [8.133, 2.654, 21.229], [3.178, 2.707, 19.18], [1.455, 10.299, 20.796], [5.432, 3.046, 17.478], [10.139, 1.265, 22.996], [3.182, 3.999, 20.645], [4.943, 2.531, 21.235], [5.621, 1.187, 18.408], [4.859, 6.392, 18.908], [10.08, 3.671, 20.676], [10.271, 8.91, 20.588], [6.545, 8.555, 20.525], [6.639, 5.044, 24.384], [3.059, 5.427, 19.106], [4.89, 8.996, 24.749], [3.225, 0.078, 19.049], [4.89, 7.628, 23.278], [4.021, 7.178, 17.048], [3.134, 3.794, 22.798], [6.638, 6.512, 22.99], [10.142, 3.794, 22.802], [10.138, 5.043, 24.387], [3.136, 1.265, 22.993], [6.374, 1.481, 20.333], [4.886, 3.747, 24.749], [1.391, 8.993, 24.75], [4.738, 7.784, 21.114], [10.138, 6.513, 22.994], [1.264, 5.011, 20.957], [1.391, 3.746, 24.761], [1.388, 0.936, 24.811], [8.388, 0.939, 24.81], [5.292, 10.254, 20.72], [8.385, 6.191, 24.808], [6.646, 3.792, 22.801], [4.89, 0.937, 24.803], [4.914, 5.089, 20.66], [4.889, 2.378, 23.278], [6.646, 9.041, 22.795], [3.242, 9.31, 20.683], [1.388, 7.628, 23.276], [1.387, 6.189, 24.808], [8.389, 7.63, 23.276], [1.679, 1.39, 19.377], [8.563, 0.945, 17.496], [0.966, 2.223, 17.552], [9.901, 1.9, 19.528], [10.154, 7.454, 19.252], [10.139, 10.29, 24.382], [1.304, 6.364, 19.504], [1.455, 7.773, 21.119], [6.64, 3.271, 19.255], [3.14, 6.514, 22.994], [6.641, 10.293, 24.38], [10.141, 9.042, 22.794], [5.703, 8.596, 18.59], [4.671, 10.072, 17.714], [8.77, 5.085, 20.426], [1.388, 2.38, 23.285], [8.391, 2.382, 23.283], [3.138, 10.289, 24.38], [8.394, 3.748, 24.76], [8.428, 8.182, 21.193], [1.441, 2.512, 21.096], [3.138, 5.042, 24.385], [6.642, 1.264, 22.991], [8.642, 7.424, 15.421], [4.89, 6.19, 24.811], [8.392, 8.996, 24.752], [6.869, 4.552, 20.79], [3.138, 9.041, 22.793], [6.588, 0.323, 13.794], [0.919, 3.065, 11.706], [4.735, 2.041, 13.958], [2.86, 7.982, 19.024], [0.467, 3.652, 17.295], [0.37, 4.445, 18.681], [3.699, 2.726, 16.47], [8.43, 5.949, 17.651], [4.257, 0.959, 10.125], [8.073, 0.136, 19.889], [3.198, 7.524, 11.483], [0.259, 9.057, 15.25], [9.666, 3.852, 16.603], [2.765, 9.314, 16.842], [1.632, 4.387, 16.521], [10.295, 10.144, 18.852], [5.632, 5.038, 17.688], [4.911, 2.918, 12.698], [9.317, 9.798, 10.13], [1.416, 7.162, 17.21], [9.135, 0.696, 18.824], [2.725, 7.892, 17.393], [5.17, 4.373, 13.144]]}, "structure_after_r2SCAN": {"cell_angstrom": [10.5, 10.5, 30.0], "elements": "O Si Si Si O O O Si O O O O O O O Si O O Si Si O O Si O O Si O O Si O Si O Si O Si O O O Si O O O O O Si Si O O O Si O O O O Si O O Si O O O O O Si O Si O Si Si Si O O O O O Hf O Hf O O Hf Hf Hf Hf Hf O O O Hf O O O O Hf O Hf O O O O O O O O O O O O O Hf O Hf Hf O Hf Hf O O O O Hf Hf O O O Hf O O Hf O Hf Hf Hf O O O Hf O O O O Hf O O O O O P O O Ba Ba O O Ba O O O O O P Ba O P P O", "tags": "1110101001101010110001001000111010000111111011110110101010000101001110101111211111112121212222212212122212221221222111112111222111222211221221211111111111111111111111", "positions_angstrom": [[9.993, 0.758, 11.931], [6.577, 8.27, 10.332], [3.351, 7.873, 13.046], [6.634, 8.382, 7.447], [3.864, 4.718, 15.201], [3.826, 2.789, 8.762], [6.304, 9.476, 11.364], [9.465, 2.589, 8.214], [0.504, 2.255, 7.751], [8.552, 6.18, 12.982], [7.964, 7.571, 10.766], [0.215, 10.23, 7.708], [4.407, 9.17, 13.002], [9.564, 5.928, 6.027], [5.554, 7.094, 10.075], [0.152, 10.073, 6.073], [1.693, 5.925, 9.756], [5.844, 2.244, 11.593], [8.408, 1.641, 5.778], [4.251, 2.934, 7.222], [5.741, 6.997, 7.448], [6.611, 6.186, 19.667], [5.97, 5.375, 7.369], [7.142, 5.053, 6.306], [6.34, 2.154, 15.817], [5.689, 0.572, 6.04], [8.088, 7.968, 6.903], [10.138, 7.206, 8.338], [0.1, 1.804, 10.961], [4.346, 6.676, 13.566], [5.751, 5.45, 10.168], [8.391, 1.663, 7.412], [2.112, 3.511, 12.532], [6.766, 9.087, 8.889], [2.854, 0.858, 6.085], [1.548, 0.157, 5.413], [4.211, 0.313, 5.37], [1.222, 0.942, 9.935], [0.238, 6.701, 9.843], [6.467, 5.726, 14.705], [4.202, 5.105, 10.453], [5.006, -0.157, 15.74], [2.304, 5.069, 12.22], [4.683, 4.481, 6.923], [8.338, 6.072, 11.398], [5.731, 0.992, 14.893], [6.846, 8.045, 13.494], [9.479, 2.275, 9.806], [3.076, 2.492, 6.16], [4.949, 5.374, 14.232], [0.352, 7.997, 10.713], [6.43, 4.784, 8.805], [9.618, 5.645, 10.506], [9.149, 4.119, 7.818], [7.635, 6.8, 14.217], [2.651, 0.53, 7.696], [2.044, 8.164, 13.843], [9.586, 7.378, 6.804], [9.504, 0.503, 5.379], [8.792, 3.213, 5.379], [6.974, 1.133, 5.189], [3.453, 2.698, 11.962], [6.045, 9.573, 6.534], [2.794, 3.541, 15.519], [5.433, 1.809, 7.076], [8.686, 4.574, 6.324], [6.962, 5.21, 11.213], [6.014, 9.326, 13.023], [2.837, 5.92, 10.93], [1.196, 0.878, 8.329], [2.06, 3.159, 14.09], [10.424, 8.464, 5.907], [8.032, 2.253, 21.054], [3.078, 2.341, 18.994], [1.325, 9.908, 20.59], [5.264, 2.727, 17.42], [10.017, 0.871, 22.819], [3.061, 3.611, 20.482], [4.818, 2.136, 21.056], [5.522, 0.84, 18.283], [4.73, 6.052, 18.803], [9.95, 3.271, 20.502], [10.142, 8.519, 20.393], [6.448, 8.186, 20.365], [6.517, 4.65, 24.207], [2.942, 5.046, 18.954], [4.768, 8.602, 24.572], [3.13, -0.291, 18.887], [4.769, 7.234, 23.102], [3.95, 6.804, 16.882], [3.013, 3.4, 22.622], [6.517, 6.118, 22.813], [10.02, 3.4, 22.625], [10.017, 4.649, 24.21], [3.015, 0.871, 22.816], [6.284, 1.11, 20.192], [4.764, 3.353, 24.572], [1.27, 8.599, 24.573], [4.614, 7.407, 20.926], [10.016, 6.119, 22.817], [1.133, 4.622, 20.779], [1.269, 3.352, 24.584], [1.266, 0.542, 24.634], [8.267, 0.545, 24.633], [5.189, 9.874, 20.548], [8.263, 5.797, 24.631], [6.524, 3.398, 22.624], [4.768, 0.543, 24.626], [4.786, 4.716, 20.516], [4.768, 1.984, 23.101], [6.524, 8.647, 22.618], [3.13, 8.935, 20.52], [1.266, 7.234, 23.099], [1.266, 5.796, 24.631], [8.268, 7.236, 23.099], [1.576, 1.011, 19.189], [8.417, 0.56, 17.337], [0.869, 1.863, 17.354], [9.802, 1.482, 19.349], [10.041, 7.067, 19.057], [10.017, 9.896, 24.205], [1.188, 5.974, 19.336], [1.333, 7.386, 20.932], [6.531, 2.922, 19.134], [3.019, 6.12, 22.817], [6.519, 9.899, 24.203], [10.019, 8.648, 22.618], [5.624, 8.232, 18.427], [4.603, 9.727, 17.578], [8.664, 4.704, 20.274], [1.266, 1.987, 23.108], [8.269, 1.988, 23.106], [3.016, 9.895, 24.203], [8.272, 3.354, 24.583], [8.322, 7.786, 21.019], [1.33, 2.124, 20.903], [3.016, 4.648, 24.208], [6.521, 0.87, 22.814], [8.573, 7.2, 15.418], [4.769, 5.796, 24.634], [8.27, 8.602, 24.575], [6.752, 4.21, 20.651], [3.016, 8.647, 22.616], [6.585, 0.146, 13.76], [0.896, 3.027, 11.608], [4.706, 1.826, 13.846], [2.792, 7.594, 18.857], [0.37, 3.295, 17.109], [0.213, 4.055, 18.503], [3.601, 2.421, 16.306], [8.288, 5.542, 17.511], [4.308, 0.865, 10.038], [7.983, -0.276, 19.729], [3.149, 7.413, 11.458], [0.206, 8.808, 15.375], [9.609, 3.497, 16.352], [2.715, 8.955, 16.696], [1.558, 4.086, 16.427], [10.17, 9.731, 18.615], [5.516, 4.704, 17.574], [4.9, 2.736, 12.621], [9.35, 9.706, 10.17], [1.344, 6.833, 17.025], [9.02, 0.294, 18.646], [2.667, 7.526, 17.229], [5.174, 4.18, 13.074]]}, "run_times": ["melt and quench of 2 cells with the learned potential PET-MAD, 64 runs (166 atoms): 2,567 to 7,205 s each on 4 vCPUs (AMD EPYC, Intel Xeon).", "r²SCAN relaxation, 128 runs (166 atoms): 124 to 1,775 s each on 16 vCPUs (AMD EPYC, Intel Xeon).", "HSE06 single point, 4 runs (166 atoms): 391 to 830 s each on 16 vCPUs (AMD EPYC)."]}